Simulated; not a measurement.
{"formula": "Sr3Fe3TaSi2O14", "space_group": "P321", "property": "piezoelectric response", "method": {"name": "r²SCAN+U (U = 2.5 eV on Fe), from the Berry phases and stresses of strained cells, the Born charges and the vibrations at Γ, at 0 K, with those charges from Berry phases, and with the electronic permittivity in HSE06, in its magnetic order and averaged over that order's domains", "program": "dft", "known_error": "In our tests of r²SCAN on three crystals like wurtzite, d₃₃ was 2 to 20% from the measured one, and a soft crystal's coefficients, or those whose electrons' and atoms' parts largely cancel, can be much further off; none of those tests was on a magnet."}, "notes": ["The coefficients are the independent ones of one structural domain, in Voigt's notation, with x along a and y in the plane of a and b. e is for a held strain, and d for a free crystal.", "The values leave out spin–orbit coupling.", "The remaining notes are on the crystal's structure and ground state.", "In our tests on oxides, the gap in r²SCAN with a U missed measured ones by 0.5 eV on average, and was about as often too wide as too narrow.", "r²SCAN+U can choose the wrong magnetic order, or give one to a crystal that really has none."], "caution": "Some of these results are doubtful; see the notes after them.", "structure": {"cell": {"a": 8.33, "c": 5.141}, "sites": [["Sr", "3e", 0.43, 0, 0], ["Fe", "3f", 0.751, 0, 0.5], ["Ta", "1a", 0, 0, 0], ["Si", "2d", "1/3", "2/3", 0.4606], ["O", "2d", "1/3", "2/3", 0.7718], ["O", "6g", 0.0859, 0.2191, 0.77], ["O", "6g", 0.1671, 0.6922, 0.3288]], "relaxed_in": "r²SCAN+U (U = 2.5 eV on Fe)", "starting_structure": "a calculated one from the Materials Cloud three-dimensional crystals database, as copied in the data set Massive Atomic Diversity"}, "values": {"largest_longitudinal_e_C_per_m2": 0.43, "largest_longitudinal_d_pC_per_N": 7.3, "largest_shear_d_pC_per_N": 14.7, "size_of_hydrostatic_d_pC_per_N": 0.0, "largest_longitudinal_g_mV_m_per_N": 62.3, "largest_thickness_coupling_k2_percent": 1.2, "largest_shear_thickness_coupling_k2_percent": 5.2, "largest_clamped_film_e31f_C_per_m2": 0.66, "largest_harvesting_figure_GPa": 3.9, "e_C_per_m2": {"e11": -0.43, "e14": 0.04}, "d_pC_per_N": {"d11": -7.3, "d14": -1.7}, "elastic_constants_GPa": {"C11": 133, "C12": 73.3, "C13": 73.0, "C33": 194, "C44": 43.0, "C14": -7.8}}, "ground_state": {"method": "r²SCAN+U", "program": "dft", "energy_above_hull_meV_per_atom": 10, "magnetic_order": "ferrimagnetic", "kind_of_order_is_decided_in_this_method": false}, "notes_on_the_results": {"notes": ["Perturbation theory here doesn't take r²SCAN with spin, so the electronic permittivity, on which k² and g rest in part, is HSE06's. The field's k-mesh was a little too coarse. So HSE06's response is corrected by half of the change that PBEsol+U shows from that mesh to a converged one, since HSE06's electronic permittivity changed by about that share in our tests. Uncorrected, the mean electronic permittivity is 3.47. In our tests HSE06's electronic permittivity was 5% below the measured one in MnO, and 7 to 25% below PBEsol+U's in four oxides.", "The longitudinal e is largest in size along a, at −0.43 C/m². Of that, +0.07 comes from the electrons with the atoms held, and −0.50 from the atoms' shifts, to which the vibration at 149 cm⁻¹ (51% Sr and 32% O, by kinetic energy) gives −0.26.", "A plate's most nearly longitudinal thickness vibration has a coupling k² of up to 1.2%, with the plate's normal along a. Along it, the static permittivity with the cell held is 12.6, and the stiffness against stretching is 133 GPa. A shear thickness vibration's k² is up to 5.2%, with the normal along (x, y, z) = (0.00, 1.00, 0.04). Its motion is along (x, y, z) = (1.00, 0.00, 0.00), with an e of 0.42 C/m² in size and a stiffness at zero field of 29.4 GPa. The static permittivity along that normal is 12.6.", "In a film that its substrate holds in the plane, the transverse coefficient e₃₁,f, which is the charge on its faces for a stretch in the plane, is up to 0.66 C/m² in size, with the film's normal along a. With that normal, e₃₁,f is +0.66 C/m² for a stretch along (x, y, z) = (0.00, 1.00, 0.04), against +0.23 for one across that. Of the +0.66, −0.10 comes from the electrons with the atoms held, and +0.76 from the atoms' shifts, to which the vibration at 149 cm⁻¹ (51% Sr and 32% O, by kinetic energy) gives +0.40. The harvesting figure e₃₁,f²/ε is up to 3.9 GPa, with the normal along a, where the film's relative permittivity is 12.7.", "In size, the largest longitudinal d is 7.3 pC/N, along a. The largest voltage coefficient g of a plate with electrodes on its faces, which is d over the free crystal's permittivity, both along its normal, is 62.3 mV m/N, along a. The largest shear coefficient of any cut is 14.7 pC/N in size, with the field along (x, y, z) = (0.00, 1.00, 0.06), and the shear in a plane that contains the field. The crystal isn't polar, so an equal pressure on all sides gives no polarisation.", "For comparison, the crystal was relaxed again and calculated wholly in PBEsol, with a U of 3.5 eV on Fe. Its volume there is 1.1% smaller. That gives a largest longitudinal e of 0.44 C/m² and d of 7.6 pC/N. That relaxation, and any run in PBEsol with phonons or Berry phases, count in this record's times, but not in its values.", "The remaining notes are on the crystal's structure and ground state.", "The magnetic order is undecided, since most of the net moment is that of Fe spins, alone or in chains or layers, on which the other spins' couplings largely cancel, and no order was obtained that differs only in that these alternate.", "A non-collinear magnetic order, of which none was calculated, is likely to be lower.", "In its magnetic order, a distortion shifts atoms by up to 0.01 Å, which is averaged out in the structure that is given."]}, "run_times": {"this_property": ["r²SCAN+U finite-difference Γ-point phonons with their ground state (23 atoms, 32 k-points, spin-polarised): 26 min on 16 vCPUs (AMD EPYC).", "r²SCAN+U single point with Berry-phase polarisation, 79 runs (23 atoms, 45 k-points, spin-polarised): 66 s to 2.0 min each on 16 vCPUs, summing to 1.9 h.", "HSE06 single point (23 atoms, 9 k-points, spin-polarised): 34 s on 16 vCPUs (AMD EPYC).", "HSE06 DFPT permittivity and Born charges with their ground state (23 atoms, 9 k-points, spin-polarised): 9.7 min on 16 vCPUs (AMD EPYC).", "PBEsol+U single point (23 atoms, 32 k-points, spin-polarised): 28 s on 4 vCPUs (AMD EPYC).", "PBEsol+U single point, 2 runs (23 atoms, 120 k-points, spin-polarised): 21 to 24 s each on 16 vCPUs (AMD EPYC).", "PBEsol+U single point with band energies, 4 runs (23 atoms, 120 k-points, spin-polarised): from 28 s (bands at 33 k-points) to 65 s (bands at 90 k-points) on 16 vCPUs, summing to 2.9 min.", "PBEsol+U DFPT permittivity and Born charges with their ground state (23 atoms, 9 k-points, spin-polarised): 43 s on 16 vCPUs (AMD EPYC).", "PBEsol+U DFPT permittivity and Born charges with their ground state (23 atoms, 48 k-points, 360-point k-mesh for the field's response in a reduced basis, spin-polarised): 9.2 min on 32 vCPUs (AMD EPYC).", "PBEsol+U relaxation (23 atoms, 32 k-points, spin-polarised, 6 steps): 17 s on 16 vCPUs (AMD EPYC).", "PBEsol+U DFPT Γ-point phonons, permittivity and Born charges with their ground state (23 atoms, 48 k-points, 360-point k-mesh for the field's response in a reduced basis, spin-polarised): 23 min on 32 vCPUs (AMD EPYC).", "PBEsol+U single point with Berry-phase polarisation, 5 runs (23 atoms, 45 k-points, spin-polarised): 2.8 to 3.0 min each on 4 vCPUs (AMD EPYC), summing to 15 min.", "PBEsol+U single point with Berry-phase polarisation, 4 runs (23 atoms, 45 k-points, spin-polarised): 65 to 93 s each on 16 vCPUs, summing to 5.2 min.", "Together these used 61 vCPU-hours."]}}